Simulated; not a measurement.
{"formula": "Sr2MnSbO6", "space_group": "I4/m", "property": "orbital make-up of the electronic states", "method": {"name": "r²SCAN+U (U = 1.7 eV on Mn), with Löwdin's projections of the states", "program": "our DFT code", "known_error": "In our tests on eleven compounds of Cr to Ni, VASP's U, which acts on other orbitals than our DFT code's, gave the d states 1 to 9 points more of the valence edge, in one made the lowest empty state another band's, and moved the d states' centre up by up to 0.4 eV and the anion's p down by up to 0.6 in the five where those were compared, while another choice of orbitals often changes a share by 10 to 60% of itself."}, "notes": ["Our DFT code projects the states on free atoms' orbitals, made orthogonal by Löwdin's method, and our own script averages over energy, so counts and shares are approximate.", "A shell's centre is the mean energy of the middle 80% of its filled states, over all its element's atoms, and its marks are the means around their 10% and 90% points. Its count includes its share of the bonds, so a formally empty shell has one too.", "What a shell has below the lowest energy that is counted, as in the 2s bands of N, O and F, is left out, so its count can be short.", "Energies are from the valence-band top, and states are counted down to −12 eV, or −17 for Sb 5s. A shell may have gaps between its marks, so its centre is a mean and needn't be a level. Weight in a distant band can pull a mark far out, and the centre too.", "The U lowers the filled states of the shell that it acts on and raises the empty ones, so these figures depend on its size.", "The shares of the highest filled and the lowest empty state are means over any states that are degenerate with them. Those within 0.3 eV can differ, since a flatter band nearby can outweigh that state.", "The rest of the states lies in shells that aren't named, such as most elements' outer s, or in no orbital, as between the atoms. Most metals' empty p shells aren't projected on, so their neighbours' counts and shares take in part of that weight.", "The empty d shell of Sr is projected on for the shares, and not for the counts.", "The d shell of Sr is wide enough to take in part of the neighbours' states, so its weight in the filled states can be too high.", "These states are calculated without spin–orbit coupling, which would split Sb 5p.", "The remaining notes are on the crystal's structure and ground state.", "In our tests on oxides, the gap in r²SCAN with a U missed measured ones by 0.5 eV on average, and was about as often too wide as too narrow.", "r²SCAN+U can choose the wrong magnetic order, or give one to a crystal that really has none."], "caution": "The crystal's structure or ground state is in some doubt; see the notes after the results.", "values": {"filled_shells": {"Mn 3d": {"electrons_per_atom": 4.9, "centre_eV": -3.95, "lower_mark_eV": -5.9, "upper_mark_eV": -1.3}, "Sb 5s": {"electrons_per_atom": 0.7, "centre_eV": -8.99, "lower_mark_eV": -9.3, "upper_mark_eV": -7.0}, "Sb 5p": {"electrons_per_atom": 1.0, "centre_eV": -5.69, "lower_mark_eV": -6.6, "upper_mark_eV": -3.2}, "O 2p": {"electrons_per_atom": 5.2, "centre_eV": -3.12, "lower_mark_eV": -6.1, "upper_mark_eV": -1.5}}, "shares_within_0.3_eV_of_the_valence_band_top_percent": {"O 2p": 55, "Mn 3d": 38, "Sb 5p": 1, "Sb 5s": 1, "the rest": 5}, "shares_within_0.3_eV_of_the_conduction_band_bottom_percent": {"Mn 3d": 48, "O 2p": 36, "Sb 5s": 6, "Sb 5p": 1, "the rest": 8}, "shares_of_the_highest_filled_state_percent": {"O 2p": 57, "Mn 3d": 37, "Sb 5s": 1, "the rest": 5}, "shares_of_the_lowest_empty_state_percent": {"Mn 3d": 46, "O 2p": 37, "Sb 5s": 9, "the rest": 8}, "other_spins_edge_below_the_valence_band_top_eV": 1.21, "other_spins_edge_above_the_conduction_band_bottom_eV": 1.35, "top_and_bottom_have_opposite_spins": false}, "structure": {"cell": {"a": 5.459, "c": 8.385}, "sites": [["Sr", "4d", 0, 0.5, 0.25], ["Mn", "2a", 0, 0, 0], ["Sb", "2b", 0, 0, 0.5], ["O", "4e", 0, 0, 0.2665], ["O", "8h", 0.1999, 0.2915, 0]], "relaxed_in": "r²SCAN+U (U = 1.7 eV on Mn)", "starting_structure": "a calculated one from the Open Quantum Materials Database"}, "ground_state": {"method": "r²SCAN+U", "program": "our DFT code", "energy_above_hull_meV_per_atom": 0, "magnetic_order": "ferromagnetic"}, "notes_on_the_results": {"notes": ["The remaining notes are on the crystal's structure and ground state.", "The crystal's relaxation began in space group P-1 with 10 atoms in the primitive cell, and ended within 0.03 Å of the higher symmetry of space group I4/m.", "The gap depends on the magnetic order: on the k-points of the final runs in r²SCAN+U, an order with opposed spins at +8.2 meV per Mn has a gap about 0.6 eV wider than the given order's.", "The electrons with a U may settle in several states, and this is the lowest that a search found in this cell."]}, "run_times": {"this_property": ["Our DFT code, r²SCAN+U single point with density of states, 2 runs (10 atoms, 7×7×7 k-mesh, 13×13×13 k-mesh for the density of states, spin-polarised): 31 to 43 s each on 16 vCPUs (AMD EPYC).", "Of these, the runs added for the analysis of the shells (methods run: r²SCAN+U) used 8.3 vCPU-minutes.", "Of these, the runs added for the analysis of the band edges (methods run: r²SCAN+U) used 11 vCPU-minutes.", "A calculation may also rest on runs that weren't added for it."]}}